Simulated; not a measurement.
{"formula": "Li4Au2InAl", "space_group": "P-4m2", "property": "orbital make-up of the electronic states", "method": {"name": "r²SCAN, with Löwdin's projections of the states", "program": "our DFT code", "known_error": "In our tests on 61 crystals, our DFT code and VASP agreed within 0.05 eV on a centre and 1 point on a share nine times in ten, but another choice of orbitals often changes a share by 10 to 60% of itself, and typically moves a centre by 0.1 eV, or by 0.3 for an early metal's d and 0.7 for a metal's p."}, "notes": ["Our DFT code projects the states on free atoms' orbitals, made orthogonal by Löwdin's method, and our own script averages over energy, so counts and shares are approximate.", "A shell's centre is the mean energy of the middle 80% of its filled states, over all its element's atoms, and its marks are the means around their 10% and 90% points. Its count includes its share of the bonds, so a formally empty shell has one too.", "Energies are from the Fermi level, and states are counted down to −12 eV, or −17 for In 5s, In 5p and Al 3p. A shell may have gaps between its marks, so its centre is a mean and needn't be a level. Weight in a distant band can pull a mark far out, and the centre too.", "Densities of states are of both spins, and are converged to about 5%, except beside narrow peaks and in dips. Those at the Fermi level are averaged over about 0.1 eV, so beside a steep edge they take in its tail.", "The rest of the states lies in shells that aren't named, such as most elements' outer s, or in no orbital, as between the atoms. Most metals' empty p shells aren't projected on, so their neighbours' counts and shares take in part of that weight.", "These states are calculated without spin–orbit coupling, which would split Au 5d and In 5p."], "values": {"filled_shells": {"Au 5d": {"electrons_per_atom": 9.7, "centre_eV": -5.01, "lower_mark_eV": -5.6, "upper_mark_eV": -4.2}, "In 5s": {"electrons_per_atom": 1.4, "centre_eV": -5.69, "lower_mark_eV": -7.8, "upper_mark_eV": -1.9}, "In 5p": {"electrons_per_atom": 2.8, "centre_eV": -2.33, "lower_mark_eV": -5.6, "upper_mark_eV": -0.3}, "Al 3p": {"electrons_per_atom": 2.8, "centre_eV": -2.64, "lower_mark_eV": -5.7, "upper_mark_eV": -0.4}}, "states_at_the_fermi_level_per_eV_per_atom": 0.29, "mean_states_per_eV_per_atom_in_ranges_from_the_fermi_level": {"−1.5 to 0 eV": 0.32, "−0.3 to 0 eV": 0.3, "0 to 0.3 eV": 0.3, "0 to 1.5 eV": 0.24}, "shares_at_the_fermi_level_percent": {"In 5p": 33, "Al 3p": 31, "Au 5d": 8, "In 5s": 2, "the rest": 26}, "states_at_the_fermi_level_per_eV_per_atom_of_its_element": {"Au 5d": 0.089, "In 5s": 0.056, "In 5p": 0.78, "Al 3p": 0.72}}, "structure": {"cell": {"a": 4.423, "c": 6.479}, "sites": [["Li", "1a", 0, 0, 0], ["Li", "1c", 0.5, 0.5, 0.5], ["Li", "2g", 0, 0.5, 0.264], ["Au", "2g", 0, 0.5, 0.7242], ["In", "1b", 0.5, 0.5, 0], ["Al", "1d", 0, 0, 0.5]], "relaxed_in": "r²SCAN", "starting_structure": "a calculated one from the Open Quantum Materials Database"}, "ground_state": {"method": "r²SCAN", "program": "our DFT code", "energy_above_hull_meV_per_atom": 0, "magnetic_order": "none"}, "notes_on_the_results": {"notes": ["Within 1.5 eV of the Fermi level the density of states, per eV and atom and averaged over about 0.1 eV, is highest (0.37) at −1.00 eV. It stays above half of that from −2.03 to +1.23 eV, which reaches beyond those 1.5 eV. Within 1.5 eV of the Fermi level it is lowest (0.16) at the upper end of that range."]}, "run_times": {"this_property": ["Our DFT code, r²SCAN single point with density of states (8 atoms, 384 k-points, 2,250-point k-mesh for the density of states): 25 s on 16 vCPUs (Intel Xeon)."]}}